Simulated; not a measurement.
{"formula": "KUTiTe5", "space_group": "Pmma", "property": "relaxed structure and formation energy", "method": {"name": "r²SCAN+rVV10", "program": "dft", "known_error": "On compounds of Pa to Cm in our tests, with or without rVV10, it missed over 50 measured formation enthalpies by 0.07 to 0.08 eV per atom and 147 volumes by 2.2% on average. Its competing phases and elements may have used any of our builds. Put on one zero, their energies agreed within 0.13 meV per atom in nine of ten, but about one magnetic run in fifty ended in another state."}, "notes": ["A learned potential took the relaxation's first steps, and DFT finished it. No distortion of lower symmetry was looked for, except any that an order of spins or orbitals brings, so the crystal may be unstable against one.", "The values with spin–orbit coupling rest on a further run, with no atom moved and the spins started along c. All the others leave it out. With Pa to Cm we haven't tested the coupling's effect on the formation energy against measurement, and it can differ much between functionals and between programs.", "The hull is built from a list of measured and predicted phases of these elements, in the same method. Most of those were relaxed by a learned potential and then loosely by DFT, which in a few left the potential's cell as it was.", "In our tests the cohesive energies of 22 transition metals missed by 0.4 eV per atom on average, and a compound carries its elements' errors in proportion.", "In our tests the cohesive energies of Th to Cm missed by up to 1 eV per atom.", "The states at the Fermi level are averaged over about 0.1 eV.", "A label such as Te1 counts that element's sites, in the structure's order.", "The formation energy is relative to bcc K, α-U, ω-Ti (lower in r²SCAN+rVV10 than its usual form) and trigonal Te.", "Our list of phases has no other structure of this formula, so none was compared.", "A partly filled 5f shell has several states in r²SCAN, and a calculation can end in one that is up to 0.1 eV per atom above the lowest, with another gap and another ranking of the magnetic orders. In our tests, r²SCAN's volumes for metals with moments on uranium ran from 4% too small to 7% too large.", "The moments on uranium are the spins alone, without the orbital moment, which opposes the spin and is usually as large or larger. The real moments on uranium, and their order, may be quite different, and in many such metals they vanish.", "Uranium has no stable isotope, so this crystal is radioactive.", "DFT can miss strong correlation in the 5f bands of uranium, so the real states at the Fermi level may be quite different.", "r²SCAN+rVV10 can give a metal moments that are too large, or that the real one lacks, and can choose the wrong order."], "caution": "Some of these results are doubtful; see the notes after them.", "values": {"formation_energy_eV_per_atom": -0.959, "energy_above_hull_meV_per_atom": 21, "cohesive_energy_eV_per_atom": 4.0, "band_gap_eV": 0.0, "states_at_fermi_level_per_eV_per_atom": 0.3, "unenhanced_sommerfeld_coefficient_mJ_per_K2_per_mol_of_atoms": 0.71, "density_g_per_cm3": 6.2, "volume_Å3_per_atom": 32.22, "magnetic_order": "antiferromagnetic", "kind_of_order_is_decided_in_this_method": false, "net_moment_μB_per_formula_unit": 0.0, "formation_energy_with_spin_orbit_eV_per_atom": -0.961, "band_gap_with_spin_orbit_eV": 0.0, "states_at_fermi_level_with_spin_orbit_per_eV_per_atom": 0.3, "dimensions_of_bonding": 3, "is_polar": false, "nearest_neighbours_Å": {"Ti–Te": 2.77, "Te–Te": 3.06, "U–Te": 3.08, "K–Te": 3.79}, "neighbours": {"K": "12 Te at 3.79 to 4.09 Å", "U": "8 Te (2 at 3.08, 4 at 3.15 and 2 at 3.25 Å)", "Ti": "6 Te (2 at 2.77 and 4 at 2.79 Å) and 2 Ti at 3.06 Å [TiTe₆ octahedron, angles 85 to 95°]", "Te1": "2 Ti at 2.77 Å (67° apart), 2 U at 3.25 Å and 2 K at 4.09 Å", "Te2": "2 Te at 3.06 Å, 2 U at 3.15 Å and 2 K at 3.79 Å", "Te3": "2 Ti at 2.79 Å (66° apart), 1 U at 3.08 Å and 3 K (2 at 3.86 and 1 at 3.96 Å)"}, "shortest_distances_of_other_pairs_Å": {"U–Ti": 3.73}, "lowest_mixture_of_other_formulas": [{"formula": "TiTe2", "space_group": "P-3m1", "share_of_atoms": 0.375, "formation_energy_eV_per_atom": -0.83, "structure_is_from": "the Materials Project"}, {"formula": "KU2Te6", "space_group": "Immm", "share_of_atoms": 0.375, "formation_energy_eV_per_atom": -0.963, "structure_is_by_analogy": true}, {"formula": "K2UTe3", "space_group": "C2/m", "share_of_atoms": 0.25, "formation_energy_eV_per_atom": -1.228, "structure_is_from": "the Materials Project"}], "energy_above_that_mixture_meV_per_atom": 21}, "structure": {"cell": {"a": 6.118, "b": 8.176, "c": 10.306}, "sites": [["K", "2e", 0.25, 0, 0.2223], ["U", "2f", 0.25, 0.5, 0.6699], ["Ti", "2b", 0, 0.5, 0], ["Te", "2f", 0.25, 0.5, 0.2243], ["Te", "4h", 0, 0.2401, 0.5], ["Te", "4k", 0.25, 0.2484, 0.8923]], "relaxed_in": "r²SCAN+rVV10", "before_relaxation": {"source": "a calculated one, made by putting other elements into a structure from the Materials Project or the Crystallography Open Database and relaxing it with the learned potential PET-OMat", "space_group": "Pmma", "cell": {"a": 6.101, "b": 8.407, "c": 10.325}, "sites": [["K", "2e", 0.25, 0, 0.2276], ["U", "2f", 0.25, 0.5, 0.6716], ["Ti", "2b", 0, 0.5, 0], ["Te", "2f", 0.25, 0.5, 0.2261], ["Te", "4h", 0, 0.2486, 0.5], ["Te", "4k", 0.25, 0.2542, 0.8905]]}}, "notes_on_the_results": {"notes": ["Through its 8 Te, U shares faces with 2 Ti, edges with 2 U, and corners with 2 U and 2 Ti. Through its 6 Te, Ti shares faces with 2 U and 2 Ti, and corners with 2 U. That count leaves out K.", "The magnetic order is undecided, since the lowest states are too close to rank with confidence."]}, "run_times": {"relaxation_and_ground_state": ["The learned potential PET-OMat, first guess at the structure, which DFT may not use (16 atoms): 10 s on 4 vCPUs (AMD EPYC).", "r²SCAN+rVV10 single point, 2 runs (16 atoms): 30 s (24 k-points, spin-polarised) and 50 s (72 k-points, light settings) on 4 vCPUs (Intel Xeon).", "r²SCAN+rVV10 single point, 14 runs (spin-polarised): from 17 s (16 atoms, 72 k-points, light settings) to 2.9 min (32 atoms, 96 k-points) on 16 vCPUs (Intel Xeon), summing to 12 min.", "r²SCAN+rVV10 relaxation, 4 runs (spin-polarised): from 3.0 min (16 atoms, 72 k-points, 8 steps) to 25 min (32 atoms, 96 k-points, 4 steps) on 16 vCPUs, summing to 39 min.", "r²SCAN+rVV10 single point, 3 runs (spin-polarised, light settings): from 28 s (16 atoms, 72 k-points) to 3.4 min (32 atoms, 36 k-points) on 16 vCPUs, summing to 6.5 min.", "r²SCAN+rVV10 single point with band energies (32 atoms, 96 k-points, bands at 78 k-points, spin-polarised): 5.9 min on 16 vCPUs (Intel Xeon).", "r²SCAN+rVV10 single point with density of states (32 atoms, 30 k-points, 240-point k-mesh for the density of states, spin-polarised): 63 s on 16 vCPUs (AMD EPYC).", "r²SCAN+rVV10+SOC single point with density of states (32 atoms, 30 k-points, 240-point k-mesh for the density of states): 11 min on 16 vCPUs (Intel Xeon).", "Together these used 20 vCPU-hours."]}}